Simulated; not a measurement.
{"series": "Core levels after adsorption of compounds of Ga on bare Si(100), with buckled dimers (p(2×2))", "what_changes": "the ligands", "about": "These values are gathered from the members' own records, and the series may have further members that aren't given here. A pair of members is compared in the methods that have both. The methods disagree on it if two put it in opposite orders, each by more than any stated margin, and it's otherwise too close to tell if one is within that margin. Signs are counted likewise. A percentage is null where the mean size is within the margin. Agreement between methods doesn't show that they're right.", "quantities": [{"quantity": "Ga 2p3/2 binding energy from the clean face's vacuum level, in eV", "methods_and_checks": ["Plane-wave PAW DFT in VASP 6.6.1, as the difference of total energies with and without a core hole, corrected on a surface for the hole's periodic images. Each functional takes the same structure, which r²SCAN+rVV10 in our DFT code relaxed, mostly from a learned potential's proposal. Each element's binding energies are tied to one measured line, so the functionals' agreement on their size shows little, and it's their changes between members that test them. The runs have a frozen core, and on our test molecules r²SCAN's 2p shifts of Al, Si, P and S were on average 6 to 7% larger than all-electron PySCF's, by up to 0.6 eV, and some metals' were off by as large a share or more. A small shift whose initial- and final-state parts nearly cancel can be off by a larger one. A member with unlike atoms of an element gives the sort that its note names. Unless the quantity names an element, that atom can be of another element from one member to the next, as the one that binds comes first. Outside metals each face has its own zero, its vacuum level, so a change of binding energy between faces includes that of their potentials, and spectra wouldn't show it as it stands. Members can differ in their site and coverage, and their own records have the known errors."], "members": [{"member": "GaCl3", "note": "2p3/2 of Ga in GaCl3, bonded to 3 Cl, and to Si of the surface; its own record has a doubt; its sort is unchecked against measurements. Its energy was slow to settle, probably as electrons drifted into a level that the hole pulls down, so every functional's value may include some or all of that transfer.", "r²SCAN": 1123.39, "HSE06": 1123.55, "PBEsol": 1123.05}, {"member": "GaMe3", "note": "2p3/2 of Ga in GaMe3, bonded to 3 C, and to Si of the surface; its sort is unchecked against measurements", "r²SCAN": 1120.14, "HSE06": 1120.09, "PBEsol": 1120.1}, {"member": "GaEt3", "note": "2p3/2 of Ga in GaEt3, bonded to 3 C, and to Si of the surface; its sort is unchecked against measurements", "r²SCAN": 1120.44, "HSE06": 1120.36, "PBEsol": 1120.36}], "agreement": {"margin": 0.1, "all methods": {"on_each_member's_sign": {"agree": 3, "disagree": 0}, "on_each_pair's_order": {"agree": 3, "disagree": 0}}, "HSE06 against r²SCAN": {"on_each_member's_sign": {"agree": 3, "disagree": 0}, "on_each_pair's_order": {"agree": 3, "disagree": 0}, "mean_difference": 0.01, "mean_absolute_difference_as_percent_of_the_mean_size": 0.0, "mean_absolute_difference_in_changes_between_members_as_percent_of_their_mean_size": 7.4}, "PBEsol against r²SCAN": {"on_each_member's_sign": {"agree": 3, "disagree": 0}, "on_each_pair's_order": {"agree": 3, "disagree": 0}, "mean_difference": -0.153, "mean_absolute_difference_as_percent_of_the_mean_size": 0.0, "mean_absolute_difference_in_changes_between_members_as_percent_of_their_mean_size": 9.2}}}, {"quantity": "shift from the substrate's own line, of a surface atom that the species has changed, in eV", "methods_and_checks": ["Plane-wave PAW DFT in VASP 6.6.1, as the difference of total energies with and without a core hole, corrected on a surface for the hole's periodic images. Each functional takes the same structure, which r²SCAN+rVV10 in our DFT code relaxed, mostly from a learned potential's proposal. Each element's binding energies are tied to one measured line, so the functionals' agreement on their size shows little, and it's their changes between members that test them. The runs have a frozen core, and on our test molecules r²SCAN's 2p shifts of Al, Si, P and S were on average 6 to 7% larger than all-electron PySCF's, by up to 0.6 eV, and some metals' were off by as large a share or more. A small shift whose initial- and final-state parts nearly cancel can be off by a larger one. A member with unlike atoms of an element gives the sort that its note names. Unless the quantity names an element, that atom can be of another element from one member to the next, as the one that binds comes first. Outside metals each face has its own zero, its vacuum level, so a change of binding energy between faces includes that of their potentials, and spectra wouldn't show it as it stands. Members can differ in their site and coverage, and their own records have the known errors."], "members": [{"member": "GaCl3", "note": "2p3/2 of surface Si bonded to 3 Si, and to Cl of the species; its own record has a doubt; its sort is unchecked against measurements", "r²SCAN": 0.69, "HSE06": 0.73, "PBEsol": 0.63}, {"member": "GaMe3", "note": "2p3/2 of surface Si bonded to 3 Si, and to Ga of the species; its sort is unchecked against measurements", "r²SCAN": -0.61, "HSE06": -0.6, "PBEsol": -0.51}, {"member": "GaEt3", "note": "2p3/2 of surface Si bonded to 3 Si, and to Ga of the species; its sort is unchecked against measurements", "r²SCAN": -0.37, "HSE06": -0.36, "PBEsol": -0.31}], "agreement": {"margin": 0.1, "all methods": {"on_each_member's_sign": {"agree": 3, "disagree": 0}, "on_each_pair's_order": {"agree": 3, "disagree": 0}}, "HSE06 against r²SCAN": {"on_each_member's_sign": {"agree": 3, "disagree": 0}, "on_each_pair's_order": {"agree": 3, "disagree": 0}, "mean_difference": 0.02, "mean_absolute_difference_as_percent_of_the_mean_size": 3.6, "mean_absolute_difference_in_changes_between_members_as_percent_of_their_mean_size": 2.3}, "PBEsol against r²SCAN": {"on_each_member's_sign": {"agree": 3, "disagree": 0}, "on_each_pair's_order": {"agree": 3, "disagree": 0}, "mean_difference": 0.0333, "mean_absolute_difference_as_percent_of_the_mean_size": 13.2, "mean_absolute_difference_in_changes_between_members_as_percent_of_their_mean_size": 12.3}}}, {"quantity": "shift of the named atom's line from the free molecule's, in eV", "methods_and_checks": ["Plane-wave PAW DFT in VASP 6.6.1, as the difference of total energies with and without a core hole, corrected on a surface for the hole's periodic images. Each functional takes the same structure, which r²SCAN+rVV10 in our DFT code relaxed, mostly from a learned potential's proposal. Each element's binding energies are tied to one measured line, so the functionals' agreement on their size shows little, and it's their changes between members that test them. The runs have a frozen core, and on our test molecules r²SCAN's 2p shifts of Al, Si, P and S were on average 6 to 7% larger than all-electron PySCF's, by up to 0.6 eV, and some metals' were off by as large a share or more. A small shift whose initial- and final-state parts nearly cancel can be off by a larger one. A member with unlike atoms of an element gives the sort that its note names. Unless the quantity names an element, that atom can be of another element from one member to the next, as the one that binds comes first. Outside metals each face has its own zero, its vacuum level, so a change of binding energy between faces includes that of their potentials, and spectra wouldn't show it as it stands. Members can differ in their site and coverage, and their own records have the known errors."], "members": [{"member": "GaMe3", "note": "2p3/2 of Ga in GaMe3, bonded to 3 C, and to Si of the surface; counted from free GaMe3's Ga bonded to 3 C; its sort is unchecked against measurements", "r²SCAN": -3.02, "HSE06": -3.07, "PBEsol": -2.98}, {"member": "GaEt3", "note": "2p3/2 of Ga in GaEt3, bonded to 3 C, and to Si of the surface; counted from free GaEt3's Ga bonded to 3 C; its sort is unchecked against measurements", "r²SCAN": -2.32, "HSE06": -2.41, "PBEsol": -2.3}], "agreement": {"margin": 0.1, "all methods": {"on_each_member's_sign": {"agree": 2, "disagree": 0}, "on_each_pair's_order": {"agree": 1, "disagree": 0}}, "HSE06 against r²SCAN": {"on_each_member's_sign": {"agree": 2, "disagree": 0}, "on_each_pair's_order": {"agree": 1, "disagree": 0}, "mean_difference": -0.07, "mean_absolute_difference_as_percent_of_the_mean_size": 2.6, "mean_absolute_difference_in_changes_between_members_as_percent_of_their_mean_size": 5.7}, "PBEsol against r²SCAN": {"on_each_member's_sign": {"agree": 2, "disagree": 0}, "on_each_pair's_order": {"agree": 1, "disagree": 0}, "mean_difference": 0.03, "mean_absolute_difference_as_percent_of_the_mean_size": 1.1, "mean_absolute_difference_in_changes_between_members_as_percent_of_their_mean_size": 2.9}}}, {"quantity": "C 1s binding energy from the clean face's vacuum level, in eV", "methods_and_checks": ["Plane-wave PAW DFT in VASP 6.6.1, as the difference of total energies with and without a core hole, corrected on a surface for the hole's periodic images. Each functional takes the same structure, which r²SCAN+rVV10 in our DFT code relaxed, mostly from a learned potential's proposal. Each element's binding energies are tied to one measured line, so the functionals' agreement on their size shows little, and it's their changes between members that test them. The runs have a frozen core, and on our test molecules r²SCAN's 2p shifts of Al, Si, P and S were on average 6 to 7% larger than all-electron PySCF's, by up to 0.6 eV, and some metals' were off by as large a share or more. A small shift whose initial- and final-state parts nearly cancel can be off by a larger one. A member with unlike atoms of an element gives the sort that its note names. Unless the quantity names an element, that atom can be of another element from one member to the next, as the one that binds comes first. Outside metals each face has its own zero, its vacuum level, so a change of binding energy between faces includes that of their potentials, and spectra wouldn't show it as it stands. Members can differ in their site and coverage, and their own records have the known errors."], "members": [{"member": "GaMe3", "note": "1s of C in GaMe3, bonded to 3 H and Ga; its sort is unchecked against measurements", "r²SCAN": 287.33, "HSE06": 287.3, "PBEsol": 287.44}, {"member": "GaEt3", "note": "1s of C in GaEt3, bonded to 2 H, C and Ga; the mean of 2 at 288.07 and 1 at 288.11 in r²SCAN; its sort is unchecked against measurements", "r²SCAN": 288.08, "HSE06": 288.05, "PBEsol": 288.18}], "agreement": {"margin": 0.1, "all methods": {"on_each_member's_sign": {"agree": 2, "disagree": 0}, "on_each_pair's_order": {"agree": 1, "disagree": 0}}, "HSE06 against r²SCAN": {"on_each_member's_sign": {"agree": 2, "disagree": 0}, "on_each_pair's_order": {"agree": 1, "disagree": 0}, "mean_difference": -0.03, "mean_absolute_difference_as_percent_of_the_mean_size": 0.0, "mean_absolute_difference_in_changes_between_members_as_percent_of_their_mean_size": 0.0}, "PBEsol against r²SCAN": {"on_each_member's_sign": {"agree": 2, "disagree": 0}, "on_each_pair's_order": {"agree": 1, "disagree": 0}, "mean_difference": 0.105, "mean_absolute_difference_as_percent_of_the_mean_size": 0.0, "mean_absolute_difference_in_changes_between_members_as_percent_of_their_mean_size": 1.3}}}]}